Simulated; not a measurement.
{"formula": "Zr4Au2In5", "space_group": "P2/m", "property": "optical response and colour of a metal", "method": {"name": "r²SCAN", "program": "dft", "known_error": "In our tests on 21 metals, its reflectance near 633 nm missed the measured one by 4 percentage points in the median, but by 19 to 28 in copper, TiN and AuAl₂, and in an earlier test by 38 in VN."}, "notes": ["The spectrum is that of independent particles, without local fields or spin–orbit coupling. The free electrons' damping isn't calculated, but taken as 0.1 eV. The transitions between bands are smeared by 0.1 eV, and their lifetimes, which would smooth peaks and dips, are left out.", "A reflectance is a flat surface's at normal incidence, and the colour is that of its mirror reflection in daylight. They and ε are means over polarisations. The film is free-standing and has that mean ε, and the sunlight is AM1.5G. The sphere is far smaller than the wavelength, and a value for a range is a mean over photon energy.", "The lowest plasmon is taken as the first energy at which ε₁ rises through zero with an ε₂ under 2, or under 5 if that zero is sharp. The strongest peak of energy loss can lie far higher. Over 8 eV ε₁ often grazes zero, so the plasmon can be many eV wide, and another zero could have counted. Its energy hasn't been tested against measurement."], "structure": {"cell": {"a": 7.581, "b": 3.156, "c": 9.846, "beta": 94.39}, "sites": [["Zr", "2m", 0.2339, 0, 0.5551], ["Zr", "2m", 0.3327, 0, 0.1176], ["Au", "2n", 0.438, 0.5, 0.3629], ["In", "1b", 0, 0.5, 0], ["In", "2n", 0.0594, 0.5, 0.3058], ["In", "2n", 0.3138, 0.5, 0.8396]], "relaxed_in": "r²SCAN", "starting_structure": "a calculated one from the Alexandria database"}, "values": {"unscreened_plasma_energy_of_free_electrons_eV": 3.26, "least_unscreened_plasma_energy_over_polarisations_eV": 2.09, "polarisation_of_plasmon_and_onset": "in the direction in which the crystal conducts best", "lowest_plasmon_eV": 13.49, "interband_onset_eV": null, "reflectance_percent": {"450 nm": 51, "550 nm": 52, "633 nm": 55, "650 nm": 55}, "permittivity_at_633_nm": {"ε1": 1.6, "ε2": 22}, "interband_ε2": {"0.5 eV": 60, "0.75 eV": 41, "1 eV": 33, "1.25 eV": 27, "1.5 eV": 26, "2 eV": 22, "3 eV": 16, "5 eV": 11}, "colour_CIELAB": {"L*": 77, "a*": 1, "b*": 1, "C*": 2}, "sunlight_absorbed_by_an_opaque_piece_percent": 44, "daylight_through_a_10_nm_film_percent": 22, "width_of_hyperbolic_range_eV": 0.0, "absorption_of_a_small_sphere_in_water_um2_per_um3": {"400 to 700 nm": 13, "700 to 1350 nm": 4.9}, "mean_interband_ε2_from_800_to_2500_nm": 35}, "ground_state": {"method": "r²SCAN", "program": "dft", "energy_above_hull_meV_per_atom": 55, "magnetic_order": "none"}, "notes_on_the_results": {"notes": ["The free electrons' plasma energy is 3.26 eV (4.6 along b, 2.5 at 15° from a and 2.1 at 20° from c). The plasmon is given for light polarised in the direction in which the crystal conducts best. That polarisation's ε₁ first rises through zero at 1.42 eV, but with an ε₂ of 26 that is too damped to count as a plasmon. The lowest zero that is sharp, or has little loss, is the plasmon at 13.49 eV.", "For light polarised in the direction in which the crystal conducts best, the ε₂ of the transitions between bands is already over 1 at 0.3 eV, the lowest energy that is looked at, so no onset is given. A clear window, in which it stays under 1 just above the plasmon, is looked for only where the plasmon lies under 5 eV.", "At 633 nm, by axis, ε is −2.8 + 22i along b, 2.0 + 22i at 26° from c and 5.5 + 23i at 21° from a. Depending on the polarisation, the reflectance runs from 53 to 58%, a contrast of 5 points.", "The absorption of a small sphere of it in water has no strong, clear peak between 0.5 and 5 eV, but rises to 49 μm² per μm³ by 5 eV. The sphere's plasmon needs ε₁ near −3.5 and a small ε₂.", "From 2.62 eV to 4.51 eV, ε₁ is negative for one polarisation and positive for another, and that is the widest of several such stretches. But to count as hyperbolic it has to be larger in size than ε₂ in both, and no such range is 0.05 eV wide. Within that stretch it comes nearest at 3.32 eV, where ε is −1.6 + 13i at 21° from a and 1.7 + 14i at 17° from c."]}, "run_times": {"this_property": ["r²SCAN single point with independent-particle optics (11 atoms, 252 k-points, 63-point k-mesh for the optics, 164 bands, k·p interpolation between the k-points): 39 s on 16 vCPUs (AMD EPYC)."]}}